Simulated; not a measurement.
{"formula": "RbPdTeO6", "space_group": "P312", "property": "Bader charges", "method": {"name": "r²SCAN, with Bader's analysis of the density", "program": "our DFT code", "known_error": "In our tests on over 100 crystals, our DFT code's and VASP's mean charges of an element differed by 0.01 e in the median, and by about 0.3 e at most, in perchlorates, where our DFT code's match a calculation with all the electrons."}, "notes": ["A Bader charge is not an oxidation state: in a salt it's usually smaller, and in an alloy it also counts how the atoms share the space.", "Our own script averages the atoms' charges, and gives any maximum of the density on a bond between two like atoms of a non-metal or metalloid to those atoms.", "Electrons between the atoms, as in an electride, count as an atom's unless the density has a maximum there.", "The values leave out spin–orbit coupling.", "The remaining notes are on the crystal's structure and ground state.", "Without a U, r²SCAN can turn an insulating oxide or halide with moments into a metal.", "r²SCAN can give a metal moments that are too large, or that the real one lacks, and can choose the wrong order."], "caution": "The crystal's structure or ground state is in some doubt; see the notes after the results.", "structure": {"cell": {"a": 5.177, "c": 6.441}, "sites": [["Rb", "1a", 0, 0, 0], ["Pd", "1d", "1/3", "2/3", 0.5], ["Te", "1f", "2/3", "1/3", 0.5], ["O", "6l", 0.3798, 0.0057, 0.67]], "relaxed_in": "r²SCAN", "starting_structure": "a calculated one from the Alexandria database"}, "values": {"mean_charges_e": {"Rb": 0.92, "Pd": 1.62, "Te": 3.35, "O": -0.98}, "mean_basin_volumes_Å3": {"Rb": 27.2, "Pd": 10.7, "Te": 8.9, "O": 15.5}}, "ground_state": {"method": "r²SCAN", "program": "our DFT code", "energy_above_hull_meV_per_atom": 85, "magnetic_order": "ferromagnetic", "kind_of_order_is_decided_in_this_method": false}, "notes_on_the_results": {"notes": ["The basins leave out 6% of the cell, where the density is under 0.001 electrons per bohr³.", "The remaining notes are on the crystal's structure and ground state.", "The magnetic order is undecided, since the lowest states are too close to rank with confidence.", "The Pd ions lie on a symmetry axis and, by a rough count from the net moment, may have their d level partly filled. Uniform strains that split it led to no clearly lower state, but no run started from a Jahn–Teller distortion that alternates from ion to ion. So r²SCAN could have missed a gap that needs such a distortion, or an order of the orbitals or charges."]}, "run_times": {"this_property": ["Our DFT code, r²SCAN single point with Bader charges (9 atoms, 768 k-points, spin-polarised): 26 s on 16 vCPUs (Intel Xeon)."]}}